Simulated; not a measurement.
{"formula": "RbSmP4O12", "space_group": "C2/c", "property": "band gap under pressure", "method": {"name": "r²SCAN, from cells of slightly less and more volume with the shape and atoms relaxed, at 0 K", "program": "our DFT code", "known_error": "In our tests of r²SCAN on nine mostly stiff crystals without moments, the gap's dE/d ln V was on average 1.0 eV from the measured one and its dE/dP 7 meV per GPa, though a soft crystal's error per GPa can be many times that; none of those tests used our PAW files with 4f in the core."}, "notes": ["With 4f held in the core, the band edges are those of the other electrons, and the real crystal may have a 4f level between them.", "The remaining notes are on the crystal's structure and ground state.", "Sm is calculated as trivalent, with its 4f electrons held in the core, so their moment and levels are left out. Its PAW file is pslibrary's, regenerated with an added f projector that was set by agreement with VASP.", "Sm's empty 4f level may really lie below the conduction band, and narrow the gap.", "The gap in r²SCAN is usually too narrow, unless a real 4f level lies inside it."], "caution": "Some of these results are doubtful; see the notes after them.", "values": {"gap_slope_with_pressure_meV_per_GPa": null, "gap_slope_with_log_volume_eV": null, "least_direct_gap_slope_with_log_volume_eV": -4.65, "hydrostatic_bulk_modulus_GPa": 34.1}, "structure": {"cell": {"a": 7.867, "b": 12.746, "c": 10.599, "beta": 111.23}, "sites": [["Rb", "4e", 0, 0.1869, 0.25], ["Sm", "4e", 0, 0.8784, 0.25], ["P", "8f", 0.0391, 0.3337, 0.9909], ["P", "8f", 0.2181, 0.4766, 0.4407], ["O", "8f", 0.0608, 0.2517, 0.6087], ["O", "8f", 0.0668, 0.4322, 0.908], ["O", "8f", 0.1009, 0.3741, 0.4405], ["O", "8f", 0.1454, 0.0072, 0.4203], ["O", "8f", 0.2081, 0.3045, 0.1057], ["O", "8f", 0.2236, 0.0337, 0.6767]], "relaxed_in": "r²SCAN", "starting_structure": "a measured one from the Crystallography Open Database"}, "ground_state": {"method": "r²SCAN", "program": "our DFT code", "energy_above_hull_meV_per_atom": 0, "band_gap_eV": 6.26, "magnetic_order_without_4f_moments": "none"}, "notes_on_the_results": {"notes": ["With 2% less and more volume (steps of 0.02 in ln V), and the shape and atoms relaxed, the pressure changes by +0.72 and −0.65 GPa, which is a bulk modulus of 34.1 GPa. Each 1% of volume changes a by 0.35%, b by 0.47% and c by 0.22%, and the angles too.", "The r²SCAN gap changes by +94 meV when squeezed and by −105 meV when stretched. Those make no single slope, as the top of the valence bands moves to another k-point when stretched. The squeezed side alone gives a dE/d ln V of −4.68 eV and the stretched side −5.24, and neither counts as a result.", "The least direct gap changes by +94 meV when squeezed and by −92 meV when stretched, so its dE/d ln V is −4.65 eV and its dE/dP is 136.2 meV per GPa."]}, "run_times": {"this_property": ["Our DFT code, r²SCAN relaxation in a fixed cell, 7 runs (36 atoms, 100 k-points): from 40 s (4 steps) to 70 s (7 steps) on 16 vCPUs (AMD EPYC), summing to 6.4 min.", "Our DFT code, r²SCAN single point with band energies, 3 runs (36 atoms, 3×3×3 k-mesh): from 17 s (bands at 50 k-points) to 18 s (bands at 51 k-points) on 16 vCPUs (AMD EPYC), summing to 53 s.", "Together these used 1.9 vCPU-hours."]}}